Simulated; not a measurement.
{"formula": "PdTiO4", "space_group": "I4_1md", "property": "point defect", "of": {"defect": "Pd on Ti's site"}, "method": {"name": "r²SCAN supercell at one k-point, searched from several starting structures in PBEsol, corrected for its size, and set against HSE06's band edges", "program": "VASP 6.6.1, with our DFT code for the band edges and the permittivity, and pydefect 0.10.1 for the correction"}, "notes": ["Charges from +2 to −2 were calculated, in a supercell of 96 atoms whose images lie 11.0 Å apart. There, at one mean-value k-point, away from Γ, VASP relaxed 15 defect structures with PBEsol, and then, with r²SCAN, the best at each charge that the defect held. A relaxation stops, often at its first step in the second functional, once it is predicted to gain under 4 meV more in the first or 8 meV in the second, and that gain is counted. One that runs out of steps may have up to 50 meV left. The size correction (after Kumagai and Oba) uses a static permittivity of 30 to 51 by axis.", "Where Pd has a partly filled d or f shell, its levels are less sure, since r²SCAN misplaces such a shell.", "An electron that might trap itself beside it wasn't sought. Only the nearest neighbours are listed, so longer bonds may be left out."], "caution": "Some of these results are doubtful; see the notes after them.", "structure": {"cell": {"a": 6.477, "c": 6.044}, "sites": [["Pd", "4a", 0, 0, 0], ["Ti", "4a", 0, 0, 0.4919], ["O", "8b", 0, 0.305, 0.5038], ["O", "8b", 0, 0.306, 0.99]], "relaxed_in": "r²SCAN", "starting_structure": "a calculated one from the Alexandria database"}, "values": {"stable_charges": null, "transition_levels": null, "formation_energy_with_fermi_level_at_valence_band_top_eV": null, "formation_energy_with_fermi_level_in_mid_gap_eV": null}, "ground_state": {"method": "r²SCAN", "program": "our DFT code", "energy_above_hull_meV_per_atom": 27, "magnetic_order": "none"}, "notes_on_the_results": {"notes": ["The band edges are HSE06's, by our DFT code, 2.2 eV apart. Aligned by the mean electrostatic potential, HSE06's valence-band top lies 0.95 eV below r²SCAN's, and its conduction-band bottom 0.40 eV above r²SCAN's, whose gap is 0.81 eV with the supercell's settings. Unless it is said below, a deep level stays put while those edges move, so its depth changes by that edge's shift.", "The defect's levels aren't settled, since the search for a trapped hole found only one that has at most a quarter of its orbital on any one atom, and whose depth this method can't give.", "What follows is what came out all the same, and none of it is settled. The states that are counted give no level in the gap.", "At a charge of 0, it has 6 O at 1.97 to 2.00 Å, where Ti had 6 O at 1.91 to 1.98 Å.", "Formation energy, not settled: 0.01 eV with the Fermi level in mid-gap (0.01 eV at the valence-band top and 0.01 eV at the conduction-band bottom), with chemical potentials, counted from the elements at 0 K, of −1.06 eV for Pd and −9.69 eV for Ti, in equilibrium with solid PdO₂ (structure by analogy), solid TiO₂ from the Materials Project and solid Pd₂O₃ from OQMD. By these energies the crystal can't form from O₂ at 1000 K and 1 bar (−1.10 eV for O), so, of the growths that its competing phases allow, the one that needs the least of that gas is taken, whether or not it is the best. These energies put the crystal 27 meV per atom above its competing phases of other formulas, which is within the functional's error, so it is taken as level with them, which narrows the chemical potentials' range or fixes them.", "These further numbers aren't settled. At a charge of +1 the search for a trapped hole found one that is bound by 0.05 eV, but only 23% of it lies on its leading atom. The distortion that traps the hole costs 0.41 eV, so that its light would peak at 1.69 eV.", "The remaining notes are on the crystal's structure and ground state.", "In our tests on compounds of Rh, Ir, Pd, Pt or Au with oxygen or a halogen, so narrow a gap in r²SCAN was typically 45 to 65% narrower than HSE06's, which may itself be too wide."], "on_the_method": {"known_error": "This sort of defect wasn't checked systematically, but donors' levels deeper than 0.1 eV were 0.4 eV from measured ones on average, and anion vacancies' 0.6 eV; formation energies were 0.5 eV off for Schottky and Frenkel pairs, nearly all in halides, and a like calculation of neutral oxygen vacancies was 0.8 eV off."}}, "run_times": {"this_property": ["Our DFT code, r²SCAN single point (12 atoms, 72 k-points): 9 s on 4 vCPUs (Intel Xeon).", "Our DFT code, HSE06 single point with band energies (12 atoms, 5×5×5 k-mesh, bands at 5 k-points): 54 s on 16 vCPUs (Intel Xeon).", "Our DFT code, r²SCAN single point with band energies (12 atoms, 192 k-points, bands at 4 k-points): 11 s on 4 vCPUs (Intel Xeon).", "Our DFT code, r²SCAN DFPT Γ-point phonons, permittivity and Born charges with their ground state (12 atoms, 192 k-points, further k-points of its own for the field's response): 56 s on 16 vCPUs (Intel Xeon).", "pydefect, finite-size charge corrections, 15 runs: 2 to 3 s each on 4 vCPUs, summing to 33 s.", "Its runs, timed or not, include those on the perfect crystal, and any on an element, but not those behind its hull of competing phases."]}}